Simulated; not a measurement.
{"formula": "C15H18FeLiN", "space_group": "P-1", "property": "orbital make-up of the electronic states", "method": {"name": "r²SCAN+rVV10, with Löwdin's projections of the states", "program": "our DFT code", "known_error": "In our tests on 61 crystals, our DFT code and VASP agreed within 0.05 eV on a centre and 1 point on a share nine times in ten, but another choice of orbitals often changes a share by 10 to 60% of itself, and typically moves a centre by 0.1 eV, or by 0.3 for an early metal's d and 0.7 for a metal's p."}, "notes": ["Our DFT code projects the states on free atoms' orbitals, made orthogonal by Löwdin's method, and our own script averages over energy, so counts and shares are approximate.", "A shell's centre is the mean energy of the middle 80% of its filled states, over all its element's atoms, and its marks are the means around their 10% and 90% points. Its count includes its share of the bonds, so a formally empty shell has one too.", "Energies are from the valence-band top, and states are counted down to −12 eV. A shell may have gaps between its marks, so its centre is a mean and needn't be a level. Weight in a distant band can pull a mark far out, and the centre too.", "The shares of the highest filled and the lowest empty state are means over any states that are degenerate with them. Those within 0.3 eV can differ, since a flatter band nearby can outweigh that state.", "The rest of the states lies in shells that aren't named, such as most elements' outer s, or in no orbital, as between the atoms. Most metals' empty p shells aren't projected on, so their neighbours' counts and shares take in part of that weight.", "The remaining notes are on the crystal's structure and ground state.", "In a crystal of molecules, the gap in r²SCAN+rVV10 was typically 35 to 45% narrower than by G₀W₀ in our tests."], "caution": "Some of these results are doubtful; see the notes after them.", "values": {"filled_shells": {"Fe 3d": {"electrons_per_atom": 6.7, "centre_eV": -0.73, "lower_mark_eV": -3.8, "upper_mark_eV": -0.1}, "C 2p": {"electrons_per_atom": 2.9, "centre_eV": -5.52, "lower_mark_eV": -9.3, "upper_mark_eV": -1.9}, "N 2p": {"electrons_per_atom": 3.3, "centre_eV": -4.95, "lower_mark_eV": -8.6, "upper_mark_eV": -1.8}, "H 1s": {"electrons_per_atom": 0.7, "centre_eV": -6.6, "lower_mark_eV": -10.3, "upper_mark_eV": -3.7}}, "shares_within_0.3_eV_of_the_valence_band_top_percent": {"Fe 3d": 74, "C 2p": 22, "H 1s": 1, "the rest": 4}, "shares_within_0.3_eV_of_the_conduction_band_bottom_percent": {"Fe 3d": 53, "C 2p": 39, "H 1s": 3, "the rest": 6}, "shares_of_the_highest_filled_state_percent": {"Fe 3d": 50, "C 2p": 37, "H 1s": 1, "the rest": 11}, "shares_of_the_lowest_empty_state_percent": {"Fe 3d": 51, "C 2p": 36, "H 1s": 4, "the rest": 8}}, "structure": {"cell": {"a": 7.289, "b": 9.165, "c": 9.719, "alpha": 95.27, "beta": 109.15, "gamma": 101.38}, "sites": [["Li", "2i", 0.064, 0.1141, 0.464], ["Fe", "2i", 0.3115, 0.2624, 0.7478], ["C", "2i", 0.0198, 0.2491, 0.727], ["C", "2i", 0.0409, 0.2142, 0.1857], ["C", "2i", 0.0371, 0.1037, 0.6708], ["C", "2i", 0.1225, 0.6506, 0.6908], ["C", "2i", 0.1507, 0.3003, 0.8773], ["C", "2i", 0.1875, 0.0675, 0.7944], ["C", "2i", 0.2539, 0.1853, 0.9204], ["C", "2i", 0.2591, 0.924, 0.7851], ["C", "2i", 0.3883, 0.6629, 0.1672], ["C", "2i", 0.3991, 0.9227, 0.6959], ["C", "2i", 0.4129, 0.9471, 0.2505], ["C", "2i", 0.4124, 0.3932, 0.6152], ["C", "2i", 0.4298, 0.2411, 0.5873], ["C", "2i", 0.4506, 0.7957, 0.2767], ["C", "2i", 0.4745, 0.5477, 0.2326], ["N", "2i", 0.0768, 0.7967, 0.7172], ["H", "2i", -0.0161, 0.5626, 0.6555], ["H", "2i", 0.0413, 0.7571, 0.9211], ["H", "2i", 0.0788, 0.6869, 0.3354], ["H", "2i", 0.0781, 0.1071, 0.164], ["H", "2i", 0.1787, 0.3026, 0.2384], ["H", "2i", 0.1695, 0.4058, 0.946], ["H", "2i", 0.1853, 0.6459, 0.6037], ["H", "2i", 0.2267, 0.624, 0.7908], ["H", "2i", 0.2998, 0.6554, 0.0521], ["H", "2i", 0.313, 0.9208, 0.5791], ["H", "2i", 0.3413, 0.9072, 0.8981], ["H", "2i", 0.3101, 0.9722, 0.305], ["H", "2i", 0.3677, 0.1895, 0.0266], ["H", "2i", 0.3318, 0.4531, 0.5344], ["H", "2i", 0.3326, 0.9411, 0.1322], ["H", "2i", 0.3693, 0.1669, 0.481], ["H", "2i", 0.4486, 0.8174, 0.7009], ["H", "2i", 0.46, 0.4368, 0.1756]], "relaxed_in": "r²SCAN+rVV10", "starting_structure": "a measured one from the Crystallography Open Database"}, "ground_state": {"method": "r²SCAN+rVV10", "program": "our DFT code", "energy_above_hull_meV_per_atom": 184, "magnetic_order": "none"}, "notes_on_the_results": {"notes": ["What a shell has below the lowest energy that is counted, as in the 2s bands of N, O and F, is left out, so its count can be short. That limit may run through a band here, so the marks and centres of H 1s may depend on it.", "The remaining notes are on the crystal's structure and ground state.", "Its volume ends 6% smaller than in the measured structure from which it began. The calculation leaves out thermal and zero-point expansion."]}, "run_times": {"this_property": ["Our DFT code, r²SCAN+rVV10 single point with density of states (72 atoms, 36 k-points, 378-point k-mesh for the density of states): 4.5 min on 16 vCPUs (Intel Xeon)."]}}